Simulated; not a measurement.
{"formula": "KCrF4", "space_group": "Cmcm", "property": "electric field gradients and quadrupole couplings", "method": {"name": "r²SCAN+U (U = 1 eV on Cr)", "program": "dft", "known_error": "In our tests on 74 crystals, none a known magnet or with a U, 83 quadrupole couplings lay typically 10% from the measured ones, but small ones can be far off, and in four salts with nearly degenerate d orbitals Fe's Mössbauer splittings were mostly 1.6 to 3 times too large."}, "notes": ["The gradients are for atoms at rest. Vzz is the tensor's principal value of largest size. A coupling is the size of eQVzz/h, for the isotope's tabulated quadrupole moment Q (Stone, IAEA, INDC(NDS)-0833, 2021). A site's number counts its element's sites in the structure's order.", "The gradients are those of the magnetic state, whose order, uneven filling of the orbitals or slight distortion can give a site a gradient or an asymmetry that the structure's symmetry forbids. Where it makes a site's atoms differ, the largest is given. An NQR line leaves out the hyperfine field of that order, which would split it.", "The remaining notes are on the crystal's structure and ground state.", "In our tests on five chlorides and bromides, the gap in r²SCAN with a U was up to 1.5 eV too narrow. We have tested no fluoride, whose gap may be several eV too narrow.", "r²SCAN+U can choose the wrong magnetic order, or give one to a crystal that really has none."], "structure": {"cell": {"a": 3.867, "b": 12.294, "c": 7.519}, "sites": [["K", "4c", 0, 0.2697, 0.25], ["Cr", "4a", 0, 0, 0], ["F", "4b", 0, 0.5, 0], ["F", "4c", 0, 0.0374, 0.25], ["F", "8f", 0, 0.1496, 0.5494]], "relaxed_in": "r²SCAN+U (U = 1 eV on Cr)", "starting_structure": "a calculated one from the Open Quantum Materials Database"}, "values": {"sites": {"K": {"Vzz_1e21_V_per_m2": -1.79, "asymmetry": 0.66, "Vzz_axis": "along c", "isotope": "39K", "quadrupole_coupling_size_MHz": 2.62, "highest_NQR_line_MHz": 1.4}, "Cr": {"Vzz_1e21_V_per_m2": -6.26, "asymmetry": 0.02, "isotope": "53Cr", "quadrupole_coupling_size_MHz": 22.7, "highest_NQR_line_MHz": 11.3}, "F1": {"Vzz_1e21_V_per_m2": 14.0, "asymmetry": 0.07}, "F2": {"Vzz_1e21_V_per_m2": 12.4, "asymmetry": 0.16}, "F3": {"Vzz_1e21_V_per_m2": 8.52, "asymmetry": 0.01}}}, "ground_state": {"method": "r²SCAN+U", "program": "dft", "energy_above_hull_meV_per_atom": 0, "magnetic_order": "antiferromagnetic"}, "run_times": {"this_property": ["r²SCAN+U single point with electric field gradients (24 atoms, 150 k-points, spin-polarised): 27 s on 16 vCPUs (Intel Xeon)."]}}